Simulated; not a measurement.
{"formula": "SeS", "space_group": "C2", "property": "large polarons", "method": {"name": "r²SCAN+rVV10, by Fröhlich's model and Feynman's solution of it, from the band masses, the Born charges and the vibrations at Γ, with the response to a field in r²SCAN", "program": "our DFT code", "known_error": "In our tests on six simple semiconductors and halides, the electrons' coupling lay within 20% of the value that follows from measurements in five (listed by Devreese, arXiv:cond-mat/0004497) and was half of it in CuCl (whose measured phonon we took from memory), and holes, edges of d or f bands and compounds of Pb, Bi or Po weren't tested."}, "notes": ["Spin–orbit coupling is left out. Where the edge is made of the p, d or f levels of Se, it can change a mass severalfold, and the other values change with the mass.", "Masses are in electron masses, at the polar phonons' energy from each band edge, and α is the Fröhlich coupling. The model leaves out short-range forces, which can trap a carrier whatever its α.", "Here k is in the reciprocal vectors of the cell that is given.", "The remaining notes are on the crystal's structure and ground state.", "The gap in r²SCAN+rVV10 is typically 20 to 30% too narrow, by our tests."], "caution": "The crystal's structure or ground state is in some doubt; see the notes after the results.", "structure": {"cell": {"a": 8.059, "b": 5.379, "c": 5.013, "beta": 89.93}, "sites": [["Se", "4c", 0.1086, 0, 0.1683], ["S", "4c", 0.0966, 0.3586, 0.3541]], "relaxed_in": "r²SCAN+rVV10", "starting_structure": "a calculated one from the Alexandria database"}, "values": {"electron_frohlich_coupling": 0.088, "electron_polaron_binding_meV": 1.9, "electron_polaron_mass_m_e": 0.64, "hole_frohlich_coupling": 0.096, "hole_polaron_binding_meV": 2.0, "hole_polaron_mass_m_e": 0.85, "mean_longitudinal_polar_phonon_meV": 21}, "ground_state": {"method": "r²SCAN+rVV10", "program": "our DFT code", "energy_above_hull_meV_per_atom": 56, "magnetic_order": "none"}, "repeats": [{"of": "large polarons", "report": ["Large polarons: repeated with the electronic permittivity and Born charges from finite fields in VASP with r²SCAN+rVV10, and the bands from VASP, at its own edges.", "ε∞ is 6.43 and ε₀ is 6.58, and 1/ε∞ − 1/ε₀, as a mean over directions, is 0.00367. The longitudinal polar modes that screen most lie between 8 and 52 meV. One mean stands for them only roughly.", "Electrons, at Γ: the conductivity mass is 0.62, and α uses ⟨√m⟩² = 0.92. With a mean phonon of 21 meV, α is 0.09 and the length √(ħ/2mω) is 14.0 Å. The polaron is bound by 1.9 meV, and its mass is 0.64. With the band's anisotropy, the coupling is taken to add to the mass as α = 0.14 would in a round band. By direction and band, the masses run from about 0.25 to 3.5 or more, so one mass stands for them only roughly.", "Holes, at a point near k = (0, 0.44, 0): the conductivity mass is 0.83, and α uses ⟨√m⟩² = 0.89. With a mean phonon of 20 meV, α is 0.10 and the length √(ħ/2mω) is 14.5 Å. The polaron is bound by 2.0 meV, and its mass is 0.85. By direction and band, the masses run from about 0.51 to 1.6 or more, so one mass stands for them only roughly."]}], "notes_on_the_results": {"notes": ["ε∞ is 6.38 and ε₀ is 6.53, and 1/ε∞ − 1/ε₀, as a mean over directions, is 0.00369. The longitudinal polar modes that screen most lie between 8 and 52 meV. One mean stands for them only roughly.", "Electrons, at Γ: the conductivity mass is 0.62, and α uses ⟨√m⟩² = 0.92. Summed over the polar modes, α is 0.09, and with a mean phonon of 22 meV the length √(ħ/2mω) is 13.9 Å. The polaron is bound by 1.9 meV, and its mass is 0.64. With the band's anisotropy, the coupling is taken to add to the polaron's mass as α = 0.14 would in a round band. By direction and band, the masses run from about 0.25 to 3.5 or more, so one mass stands for them only roughly.", "Holes, at a point near k = (0, 0.44, 0): the conductivity mass is 0.83, and α uses ⟨√m⟩² = 0.89. Summed over the polar modes, α is 0.10, and with a mean phonon of 21 meV the length √(ħ/2mω) is 14.4 Å. The polaron is bound by 2.0 meV, and its mass is 0.85. By direction and band, the masses run from about 0.51 to 1.5 or more, so one mass stands for them only roughly.", "The remaining notes are on the crystal's structure and ground state.", "The crystal's relaxation moved far from the starting structure.", "Another structure of this formula, one built by analogy with a form of TeSe, in space group P1, lies 13 meV per atom below the crystal."]}, "run_times": {"this_property": ["Our DFT code, r²SCAN+rVV10 finite-difference Γ-point phonons with their ground state (4 atoms, 144 k-points): 23 s on 16 vCPUs (AMD EPYC).", "Our DFT code, r²SCAN DFPT permittivity and Born charges with their ground state (4 atoms, 144 k-points, further k-points of its own for the field's response): 14 s on 16 vCPUs (AMD EPYC).", "Our DFT code, r²SCAN+rVV10 single point with band energies, 4 runs (4 atoms, 72 k-points): from 6 s (bands at 1 k-point) to 29 s (bands at 196 k-points) on 4 vCPUs, summing to 63 s.", "Together these used 14 vCPU-minutes."]}}